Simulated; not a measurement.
{"formula": "Cr2O3", "space_group": "R-3c", "property": "the optical frequencies, with the atoms that move in each", "method": {"name": "lattice dynamics at Γ, starting from the crystal as relaxed in PBEsol", "program": "our DFT code", "run_in": "PBEsol", "as_run": ["Our DFT code calculated the vibrations at Γ by perturbation theory in PBEsol, for the relaxed crystal, in its magnetic order."], "in_general": "The harmonic frequencies at the zone centre of the primitive cell are calculated in the ground state's own method and magnetic order, for a metal or an insulator. They leave out the longitudinal shift, anharmonicity and the rest of the zone, so they can't show that a crystal is stable. Against 15 or more crystals' measurements, r²SCAN's and HSE06's highest frequency was typically 2 or 3% off, more if soft. Our DFT code gives the force constants, or VASP the forces on displaced atoms, from which our own scripts take them. The scripts impose the crystal's symmetry and the acoustic sum rule, and find the modes."}, "notes": ["Our DFT code calculated the vibrations at Γ by perturbation theory in PBEsol, for the relaxed crystal, in its magnetic order."], "structure": {"cell": {"a": 4.842, "c": 13.73}, "sites": [["Cr", "12c", 0, 0, 0.1563], ["O", "18e", 0.3153, 0, 0.25]], "relaxed_in": "PBEsol", "starting_structure": "a measured one from the Crystallography Open Database"}, "values": {"lowest_optical_vibration_at_Γ_in_cm⁻¹": 234, "highest_vibration_at_Γ_without_the_longitudinal_shift_in_cm⁻¹": 644}, "notes_on_the_results": {"notes": ["Optical vibrations at Γ in cm⁻¹, each with the element that has the largest share of its kinetic energy: 234 (×2, 85% Cr), 250 (89% Cr), 264 (96% Cr), 302 (×2, 94% Cr), 310 (×2, 67% Cr), 372 (×2, 62% O), 386 (83% O), 401 (98% Cr), 426 (×2, 93% O), 452 (96% O), 502 (×2, 98% O), 513 (×2, 81% O), 515 (89% O), 536 (85% O), 575 (98% O), 599 (×2, 92% O), 626 (×2, 89% O), 644 (99% O). In a polar crystal these are the transverse frequencies.", "Each element's frequency in cm⁻¹, if one of its atoms moved in every primitive cell, all in step, with the other atoms held, as a root mean square over sites and directions: Cr 312 and O 496. The root mean square of all the frequencies at Γ, with the three acoustic ones as zero, is 432 cm⁻¹."]}, "run_times": {"this_calculation": ["Our DFT code, PBEsol DFPT Γ-point phonons with their ground state (10 atoms, 245 k-points, spin-polarised): 66 s on 16 vCPUs (Intel Xeon)."]}}